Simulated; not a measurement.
{"formula": "ScPtSb", "space_group": "F-43m", "property": "point defect", "of": {"defect": "interstitial H"}, "method": {"name": "HSE06 supercell at one k-point, with the atoms held where r²SCAN left them after a search in PBEsol, and corrected for its size", "program": "VASP 6.6.1, with our DFT code for the band gap and the permittivities, our DFT code for the step to the valence-band top, and pydefect 0.10.1 for the correction", "known_error": "Hydrogen's levels were 0.09 eV from measured ones on average in eight semiconductors. Any check of this hybrid's levels against measurement, here or in the notes, used r²SCAN's step from the supercell's highest filled level to the valence-band top. None was repeated with the hybrid's own step, which is used here. That step is calculated in our DFT code, and is taken to be the same in VASP."}, "notes": ["Charges from +1 to −1 were calculated, in a supercell of 48 atoms whose images lie 11.0 Å apart. There, at one mean-value k-point, away from Γ, VASP relaxed eleven defect structures with PBEsol, and then, with r²SCAN, the best at each charge that the defect held. A relaxation stops, often at its first step in the second functional, once it is predicted to gain under 4 meV more in the first or 8 meV in the second, and that gain is counted. One that runs out of steps may have up to 50 meV left. The size correction (after Kumagai and Oba) uses a static permittivity of 18.7.", "Only its likeliest places were calculated, so a lower one may have been missed. Only the nearest neighbours are listed, so longer bonds may be left out.", "The remaining notes are on the crystal's structure and ground state.", "With spin–orbit coupling a gap in r²SCAN is usually too narrow, so it needn't be nearer the real one than the gap without."], "caution": "The crystal's structure or ground state is in some doubt; see the notes after the results.", "structure": {"cell": {"a": 6.352}, "sites": [["Sc", "4a", 0, 0, 0], ["Pt", "4c", 0.25, 0.25, 0.25], ["Sb", "4b", 0.5, 0.5, 0.5]], "relaxed_in": "r²SCAN", "starting_structure": "a calculated one from the Materials Project"}, "values": {"host_band_gap_eV": 0.94, "stable_charges": [1, -1], "transition_levels": [{"charges": "+1/-1", "above_valence_band_eV": 0.19, "below_conduction_band_eV": 0.75}]}, "ground_state": {"method": "r²SCAN", "program": "our DFT code", "energy_above_hull_meV_per_atom": 0, "magnetic_order": "none"}, "notes_on_the_results": {"notes": ["VASP then ran HSE06 on three of the defect's structures and on the perfect cell, with the atoms held. Those are the states that were stable in r²SCAN or might become so, and the hybrid hasn't tested any other charge. The valence-band top is the perfect cell's highest level, moved by HSE06's own step from its k-point to the true top, and the gap of 0.9 eV is HSE06's by our DFT code. These values leave out spin–orbit coupling, which narrows the ground state's gap by 0.16 eV. The step from the perfect cell's highest filled level to the valence-band top is 0.58 eV, by two HSE06 runs in our DFT code on r²SCAN's structures: the perfect supercell at its one k-point, and the crystal's own cell on a k-mesh. Having only one k-point shifts that level, usually downwards through the exact exchange, and counting the step from it cancels that error.", "As the Fermi level rises through the gap, the defect's charge goes from +1 to −1. (+1/−1) lies 0.19 eV above the valence-band top and 0.75 eV below the conduction-band bottom. It takes more than one electron at once (negative U), and there the charge 0 lies 0.17 eV higher by a hydrogen-like estimate.", "Counting from the valence-band top, the study from r²SCAN's energies, in the same gap, has (+1/−1) at 0.23 eV.", "At a charge of +1, it has 1 Pt at 1.64 Å. At a charge of −1, it has 4 Sc at 2.37 to 2.80 Å and 2 Sb at 2.66 Å.", "The remaining notes are on the crystal's structure and ground state.", "Without spin–orbit coupling, a narrow gap in r²SCAN of a compound of Sb, Te, Hg or Tl can be too wide as well as too narrow."]}, "run_times": {"this_property": ["Our DFT code, r²SCAN single point (3 atoms, 5×5×5 k-mesh): 4 s on 4 vCPUs (Intel Xeon).", "Our DFT code, HSE06 single point (3 atoms, 6×6×6 k-mesh): 6 s on 16 vCPUs (AMD EPYC).", "Our DFT code, r²SCAN single point with band energies (3 atoms, 7×7×7 k-mesh, bands at 4 k-points): 6 s on 4 vCPUs (AMD EPYC).", "Our DFT code, r²SCAN DFPT Γ-point phonons, permittivity and Born charges with their ground state (3 atoms, 7×7×7 k-mesh, further k-points of its own for the field's response): 21 s on 4 vCPUs (Intel Xeon).", "pydefect, finite-size charge corrections, 13 runs: 1 to 2 s each on 4 vCPUs, summing to 24 s.", "Our DFT code, HSE06 single point of the perfect supercell for the step to the valence-band top (48 atoms, 1 k-point): 25 s on 16 vCPUs (Intel Xeon).", "Our DFT code, HSE06 single point with band edges for the step to the valence-band top (3 atoms, 392 k-points): 17 s on 16 vCPUs (Intel Xeon).", "Its runs, timed or not, include those on the perfect crystal, and the semilocal search for the defect's structures."]}}